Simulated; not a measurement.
{"formula": "HfCrGe2", "space_group": "Pbam", "property": "relaxed structure and formation energy", "method": {"name": "r²SCAN", "program": "dft", "known_error": "On magnetic metals in our tests, it missed measured formation enthalpies by 0.08 eV per atom and volumes by 2% on average. Its competing phases and elements may have used any of our builds. Put on one zero, their energies agreed within 0.13 meV per atom in nine of ten, but about one magnetic run in fifty ended in another state."}, "notes": ["A learned potential took the relaxation's first steps, and DFT finished it. No distortion of lower symmetry was looked for, except any that an order of spins or orbitals brings, so the crystal may be unstable against one.", "The values with spin–orbit coupling rest on a further run, with no atom moved and the spins started along c. All the others leave it out.", "The hull is built from a list of measured and predicted phases of these elements, in the same method. Most of those were relaxed by a learned potential and then loosely by DFT, which in a few left the potential's cell as it was.", "In our tests the cohesive energies of 22 transition metals missed by 0.4 eV per atom on average, and a compound carries its elements' errors in proportion.", "The states at the Fermi level are averaged over about 0.1 eV.", "A label such as Hf1 counts that element's sites, in the structure's order.", "The formation energy is relative to hcp Hf, antiferromagnetic bcc Cr and diamond Ge.", "Our list of phases has no other structure of this formula, so none was compared.", "r²SCAN puts the magnetic metals Cr, Fe and Co too low in energy beside many of their compounds, so one that has been made can seem unstable, most of all where that element is among its competing phases. In our tests, the formation energies of CoSb, Co₂P, Zr₂Co, HfCo₂, FeGe, FeSi and Cr₃Si lay about 0.1 to 0.2 eV per atom above measured ones, but those of Pt's alloys with Cr or Fe (CrPt₃, FePt, FePt₃ and Fe₃Pt) lay about as far below.", "r²SCAN can give a metal moments that are too large, or that the real one lacks, and can choose the wrong order."], "caution": "Some of these results are doubtful; see the notes after them.", "structure": {"cell": {"a": 9.393, "b": 10.207, "c": 8.083}, "sites": [["Hf", "4g", 0.1672, 0.1814, 0], ["Hf", "8i", 0.17, 0.4526, 0.2458], ["Cr", "4e", 0, 0, 0.2465], ["Cr", "8i", 0.08, 0.7529, 0.2498], ["Ge", "4g", 0.0391, 0.6173, 0], ["Ge", "4g", 0.1362, 0.9008, 0], ["Ge", "4h", 0.0338, 0.6186, 0.5], ["Ge", "4h", 0.1315, 0.9042, 0.5], ["Ge", "8i", 0.1727, 0.182, 0.3439]], "relaxed_in": "r²SCAN", "before_relaxation": {"source": "a calculated one from the Materials Project", "space_group": "Pbam", "cell": {"a": 9.264, "b": 10.002, "c": 8.167}, "sites": [["Hf", "4g", 0.1657, 0.1787, 0], ["Hf", "8i", 0.1713, 0.4527, 0.2453], ["Cr", "4e", 0, 0, 0.2435], ["Cr", "8i", 0.0852, 0.7524, 0.2488], ["Ge", "4g", 0.0408, 0.6214, 0], ["Ge", "4g", 0.134, 0.8987, 0], ["Ge", "4h", 0.0478, 0.6223, 0.5], ["Ge", "4h", 0.127, 0.9031, 0.5], ["Ge", "8i", 0.1651, 0.1821, 0.3425]]}}, "values": {"formation_energy_eV_per_atom": -0.403, "energy_above_hull_meV_per_atom": 0, "cohesive_energy_eV_per_atom": 4.8, "band_gap_eV": 0.0, "states_at_fermi_level_per_eV_per_atom": 0.54, "unenhanced_sommerfeld_coefficient_mJ_per_K2_per_mol_of_atoms": 1.26, "density_g_per_cm3": 9.66, "volume_Å3_per_atom": 16.14, "magnetic_order": "antiferromagnetic", "kind_of_order_is_decided_in_this_method": true, "net_moment_μB_per_formula_unit": 0.0, "formation_energy_with_spin_orbit_eV_per_atom": -0.402, "band_gap_with_spin_orbit_eV": 0.0, "states_at_fermi_level_with_spin_orbit_per_eV_per_atom": 0.54, "dimensions_of_bonding": 3, "is_polar": false, "nearest_neighbours_Å": {"Cr–Ge": 2.48, "Ge–Ge": 2.5, "Hf–Ge": 2.75}, "neighbours": {"Hf1": "7 Ge at 2.78 to 2.97 Å, 6 Cr (2 at 3.14, 2 at 3.15 and 2 at 3.20 Å) and 4 Hf (2 at 3.41 and 2 at 3.43 Å)", "Hf2": "8 Ge at 2.75 to 2.95 Å, 4 Cr at 3.11 to 3.18 Å and 3 Hf (1 at 3.34, 1 at 3.41 and 1 at 3.43 Å)", "Cr1": "6 Ge (4 at 2.58 and 2 at 2.59 Å), 2 Cr at 2.63 Å and 4 Hf at 3.14 Å [distorted icosahedron]", "Cr2": "6 Ge at 2.48 to 2.59 Å, 1 Cr at 2.63 Å and 5 Hf at 3.11 to 3.20 Å [distorted icosahedron]", "Ge1": "2 Cr at 2.48 Å, 2 Ge at 2.50 and 3.03 Å and 6 Hf (1 at 2.82, 1 at 2.83 and 4 at 2.88 Å)", "Ge2": "4 Cr at 2.58 Å, 5 Hf at 2.75 to 2.97 Å and 1 Ge at 3.03 Å", "Ge3": "2 Cr at 2.48 Å, 6 Ge (1 at 2.50 and 5 at 3.06 to 3.10 Å) and 4 Hf (2 at 2.90 and 2 at 2.95 Å)", "Ge4": "4 Cr (2 at 2.58 and 2 at 2.59 Å), 2 Hf at 2.82 Å and 6 Ge at 3.06 to 3.18 Å", "Ge5": "1 Ge at 2.52 Å, 3 Cr (1 at 2.55, 1 at 2.58 and 1 at 2.59 Å) and 3 Hf (1 at 2.78, 1 at 2.87 and 1 at 2.88 Å)"}, "lowest_mixture_of_other_formulas": [{"formula": "HfCrGe", "space_group": "I4/mmm", "share_of_atoms": 0.75, "formation_energy_eV_per_atom": -0.522, "structure_is_from": "our own calculations"}, {"formula": "Ge", "share_of_atoms": 0.25}], "energy_above_that_mixture_meV_per_atom": -12}, "notes_on_the_results": {"notes": ["The relaxed crystal is itself among the listed phases, one from the Materials Project, and the Materials Project or the COD lists a sample in its space group.", "In its magnetic order, a distortion shifts atoms by up to 0.01 Å, which is averaged out in the structure that is given."]}, "run_times": {"relaxation_and_ground_state": ["The learned potential PET-OMat, first guess at the structure, which DFT may not use (48 atoms): 9 s on 4 vCPUs (AMD EPYC).", "r²SCAN single point, 67 runs: from 31 s (48 atoms, 72 k-points, light settings) to 10 min (48 atoms, 72 k-points, spin-polarised, light settings) on 16 vCPUs (AMD EPYC), summing to 3.3 h.", "r²SCAN relaxation, 7 runs: from 62 s (48 atoms, 54 k-points, 6 steps) to 7.0 min (96 atoms, 24 k-points, spin-polarised, 7 steps) on 16 vCPUs, summing to 35 min.", "r²SCAN single point (48 atoms, 72 k-points, spin-polarised, light settings): 44 min on 16 vCPUs (AMD EPYC).", "r²SCAN single point with band energies (96 atoms, 54 k-points, bands at 46 k-points, spin-polarised): 10 min on 16 vCPUs (AMD EPYC).", "r²SCAN single point with density of states (96 atoms, 18 k-points, 144-point k-mesh for the density of states, spin-polarised): 6.2 min on 16 vCPUs (AMD EPYC).", "r²SCAN+SOC single point with density of states (96 atoms, 18 k-points, 144-point k-mesh for the density of states): 41 min on 16 vCPUs (AMD EPYC).", "Together these used 89 vCPU-hours."]}}